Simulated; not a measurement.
{"formula": "SnCl2", "space_group": "Pnma", "property": "the band gap in LAK, TASK, mTASK or HLE17, semilocal stand-ins for a hybrid", "method": {"name": "a meta-GGA made for gaps, starting from the crystal as relaxed in r²SCAN+rVV10", "program": "VASP 6.6.1", "settings": {"functional": "mTASK"}, "run_in": "mTASK", "in_general": "Each meta-GGA is self-consistent on the ground state's structure and magnetic order, without spin–orbit coupling. In our tests against measured gaps, mean errors for s–p semiconductors and wide-gap insulators were: TASK +0.1 and −0.5 eV, mTASK +0.4 and +0.5, LAK −0.2 and −2.4, HLE17 −0.3 and −1.7, and r²SCAN −0.6 and −2.5. All were low for oxides with empty d shells, and TASK averaged −0.7 in oxides and fluorides. VASP gives the levels, and our own scripts find the band edges. Any check in GPAW calls Libxc through a wrapper of our own for LAK and HLE17, and makes some of its PAW files afresh."}, "values": {"band_gap_in_mTASK_in_eV": 4.62, "excess_of_the_least_direct_gap_over_the_band_gap_in_mTASK_in_eV": 0.15}, "structure": {"cell": {"a": 7.828, "b": 4.315, "c": 9.305}, "sites": [["Sn", "4c", 0.2306, 0.25, 0.0708], ["Cl", "4c", 0.0226, 0.25, 0.848], ["Cl", "4c", 0.143, 0.25, 0.4222]], "relaxed_in": "r²SCAN+rVV10", "starting_structure": "a measured one from the Crystallography Open Database"}, "notes_on_the_results": {"notes": ["Band gap in mTASK, by VASP, on the structure that r²SCAN+rVV10 gave: 4.62 eV, indirect, from a point near k = (0, 0.29, 0) to a point near k = (0.34, 0, 0.37). The least direct gap is 4.77 eV, at a point near k = (0.37, 0, 0.11). Here k is in the reciprocal axes of the conventional cell.", "Band gap in r²SCAN+rVV10 itself, by our DFT code in the ground state: 3.37 eV, indirect, from a point near k = (0, 0.33, 0) to the zone-boundary point k = (0.5, 0, 0.5)."]}, "run_times": {"this_calculation": ["VASP, mTASK ground state and band-edge search (12 atoms, 36 k-points): 6.3 min on 16 vCPUs (AMD EPYC)."]}}